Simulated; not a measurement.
{"formula": "Zr2Al4C5", "space_group": "R-3m", "property": "Bader charges", "method": {"name": "r²SCAN, with Bader's analysis of the density", "program": "our DFT code", "known_error": "In our tests on over 100 crystals, our DFT code's and VASP's mean charges of an element differed by 0.01 e in the median, and by about 0.3 e at most, in perchlorates, where our DFT code's match a calculation with all the electrons."}, "notes": ["Sites are numbered by element in the order of the structure's list, and are given only where an element's atoms differ by 0.05 e or more.", "A Bader charge is not an oxidation state: in a salt it's usually smaller, and in an alloy it also counts how the atoms share the space.", "Our own script averages the atoms' charges, and gives any maximum of the density on a bond between two like atoms of a non-metal or metalloid to those atoms.", "Electrons between the atoms, as in an electride, count as an atom's unless the density has a maximum there.", "The remaining notes are on the crystal's structure and ground state.", "A measured crystal that otherwise matches it is reported with a distortion to a lower symmetry, which the calculated one lacks."], "structure": {"cell": {"a": 3.342, "c": 41.013}, "sites": [["Zr", "6c", 0, 0, 0.3665], ["Al", "6c", 0, 0, 0.0891], ["Al", "6c", 0, 0, 0.1891], ["C", "3a", 0, 0, 0], ["C", "6c", 0, 0, 0.1363], ["C", "6c", 0, 0, 0.2662]], "relaxed_in": "r²SCAN", "starting_structure": "a measured one from the Crystallography Open Database"}, "values": {"mean_charges_e": {"Zr": 2.03, "Al": 2.37, "C": -2.7}, "charges_of_unlike_sites_e": {"Al1": 2.34, "Al2": 2.39, "C1": -2.06, "C2": -3.1, "C3": -2.63}, "mean_basin_volumes_Å3": {"Zr": 11.4, "Al": 4.4, "C": 18.4}}, "ground_state": {"method": "r²SCAN", "program": "our DFT code", "energy_above_hull_meV_per_atom": 28, "magnetic_order": "none"}, "notes_on_the_results": {"notes": ["The remaining notes are on the crystal's structure and ground state.", "The crystal's relaxation began in space group R3m with 11 atoms in the primitive cell, and ended within 0.03 Å of the higher symmetry of space group R-3m."]}, "run_times": {"this_property": ["Our DFT code, r²SCAN single point with Bader charges (11 atoms, 675 k-points): 13 s on 4 vCPUs (AMD EPYC)."]}}